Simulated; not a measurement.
{"formula": "Ca2Ir2In3Ga", "space_group": "Cm", "property": "relaxed structure and formation energy", "method": {"name": "r²SCAN", "program": "dft", "known_error": "On alloys and other crystals with few anions or none in our tests, it missed measured formation enthalpies by 0.05 eV per atom and volumes by 1.5% on average. Its competing phases and elements may have used any of our builds. Put on one zero, their energies agreed within 0.13 meV per atom in nine of ten, but about one magnetic run in fifty ended in another state."}, "notes": ["A learned potential took the relaxation's first steps, and DFT finished it. No distortion of lower symmetry was looked for, except any that an order of spins or orbitals brings, so the crystal may be unstable against one.", "The values with spin–orbit coupling rest on a further run, with no atom moved. All the others leave it out.", "The hull is built from a list of measured and predicted phases of these elements, in the same method. Most of those were relaxed by a learned potential and then loosely by DFT, which in a few left the potential's cell as it was.", "In our tests the cohesive energies of 22 transition metals missed by 0.4 eV per atom on average, and a compound carries its elements' errors in proportion.", "The states at the Fermi level are averaged over about 0.1 eV.", "A label such as Ca1 counts that element's sites, in the structure's order.", "The formation energy is relative to fcc Ca, fcc Ir, tetragonal In and α-Ga.", "Our list of phases has no other structure of this formula, so none was compared."], "structure": {"cell": {"a": 10.512, "b": 4.213, "c": 7.792, "beta": 90.77}, "sites": [["Ca", "2a", 0, 0, 0], ["Ca", "2a", 0.1322, 0, 0.5246], ["Ir", "2a", 0.2765, 0, 0.9885], ["Ir", "2a", 0.8431, 0, 0.5125], ["In", "2a", 0.4135, 0, 0.3022], ["In", "2a", 0.4241, 0, 0.7039], ["In", "2a", 0.708, 0, 0.2029], ["Ga", "2a", 0.7273, 0, 0.8094]], "relaxed_in": "r²SCAN", "before_relaxation": {"source": "a calculated one from the Open Quantum Materials Database", "space_group": "Cm", "cell": {"a": 10.557, "b": 4.23, "c": 7.876, "beta": 90.88}, "sites": [["Ca", "2a", 0, 0, 0], ["Ca", "2a", 0.1353, 0, 0.5225], ["Ir", "2a", 0.2786, 0, 0.9884], ["Ir", "2a", 0.8448, 0, 0.5127], ["In", "2a", 0.4184, 0, 0.3028], ["In", "2a", 0.4289, 0, 0.705], ["In", "2a", 0.7089, 0, 0.2026], ["Ga", "2a", 0.7259, 0, 0.8082]]}}, "values": {"formation_energy_eV_per_atom": -0.57, "energy_above_hull_meV_per_atom": 28, "cohesive_energy_eV_per_atom": 4.13, "band_gap_eV": 0.0, "states_at_fermi_level_per_eV_per_atom": 0.5, "unenhanced_sommerfeld_coefficient_mJ_per_K2_per_mol_of_atoms": 1.17, "density_g_per_cm3": 8.46, "volume_Å3_per_atom": 21.56, "magnetic_order": "none", "formation_energy_with_spin_orbit_eV_per_atom": -0.561, "band_gap_with_spin_orbit_eV": 0.0, "states_at_fermi_level_with_spin_orbit_per_eV_per_atom": 0.5, "dimensions_of_bonding": 3, "is_polar": true, "nearest_neighbours_Å": {"Ir–Ga": 2.58, "Ir–In": 2.71, "Ca–Ir": 2.91}, "neighbours": {"Ca1": "3 Ir (1 at 2.91 and 2 at 3.16 Å), 3 Ga (1 at 3.21 and 2 at 3.53 Å) and 7 In at 3.22 to 3.47 Å", "Ca2": "3 Ir (1 at 3.04 and 2 at 3.06 Å), 2 Ga at 3.21 Å and 8 In at 3.35 to 3.55 Å", "Ir1": "2 Ga at 2.58 Å, 4 In (1 at 2.72, 2 at 2.79 and 1 at 2.82 Å) and 3 Ca (1 at 2.91 and 2 at 3.16 Å)", "Ir2": "1 Ga at 2.63 Å, 5 In (2 at 2.71 and 3 at 2.78 Å) and 3 Ca (1 at 3.04 and 2 at 3.06 Å)", "In1": "3 Ir (2 at 2.78 and 1 at 2.82 Å), 4 In (2 at 3.11, 1 at 3.13 and 1 at 3.20 Å) and 5 Ca (2 at 3.30, 1 at 3.45 and 2 at 3.55 Å)", "In2": "3 Ir (2 at 2.71 and 1 at 2.72 Å), 3 Ga (2 at 3.07 and 1 at 3.28 Å), 1 In at 3.13 Å and 5 Ca (2 at 3.22 and 3 at 3.35 Å)", "In3": "3 Ir (1 at 2.78 and 2 at 2.79 Å), 1 Ga at 3.08 Å, 3 In (2 at 3.11 and 1 at 3.20 Å) and 5 Ca (2 at 3.38, 2 at 3.41 and 1 at 3.47 Å)", "Ga": "3 Ir (2 at 2.58 and 1 at 2.63 Å), 4 In (2 at 3.07, 1 at 3.08 and 1 at 3.28 Å) and 5 Ca (3 at 3.21 and 2 at 3.53 Å)"}, "shortest_distances_of_other_pairs_Å": {"Ca–Ca": 3.97}, "lowest_mixture_of_other_formulas": [{"formula": "CaIrIn2", "space_group": "Pnma", "share_of_atoms": 0.5, "formation_energy_eV_per_atom": -0.56, "structure_is_from": "the Materials Project"}, {"formula": "CaIr2Ga2", "space_group": "P4/nmm", "share_of_atoms": 0.312, "formation_energy_eV_per_atom": -0.661, "structure_is_from": "OQMD"}, {"formula": "CaIn2", "space_group": "P6_3/mmc", "share_of_atoms": 0.188, "formation_energy_eV_per_atom": -0.594, "structure_is_from": "the Materials Project"}], "energy_above_that_mixture_meV_per_atom": 28}, "notes_on_the_results": {"notes": ["No lower state came from starting with parallel or opposed spins."]}, "run_times": {"relaxation_and_ground_state": ["The learned potential PET-MAD, first guess at the structure, which DFT may not use (8 atoms): 14 s on 4 vCPUs (AMD EPYC).", "r²SCAN single point, 4 runs (8 atoms): from 15 s (225 k-points, light settings) to 18 s (240 k-points, light settings) on 4 vCPUs (AMD EPYC), summing to 68 s.", "r²SCAN single point, 8 runs: from 11 s (8 atoms, 225 k-points, spin-polarised, light settings) to 30 s (16 atoms, 120 k-points, spin-polarised, light settings) on 16 vCPUs (AMD EPYC), summing to 2.1 min.", "r²SCAN relaxation (8 atoms, 240 k-points, 8 steps): 26 s on 16 vCPUs (AMD EPYC).", "r²SCAN single point with band energies (8 atoms, 288 k-points, bands at 377 k-points): 20 s on 16 vCPUs (AMD EPYC).", "r²SCAN single point with density of states (8 atoms, 108 k-points, 864-point k-mesh for the density of states): 16 s on 16 vCPUs (AMD EPYC).", "r²SCAN+SOC single point with density of states (8 atoms, 108 k-points, 864-point k-mesh for the density of states): 56 s on 16 vCPUs (AMD EPYC).", "Together these used 71 vCPU-minutes."]}}